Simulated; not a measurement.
{"formula": "La(SeO3)F", "space_group": "P2_1/m", "property": "Seebeck coefficient against doping and temperature", "of": {"carriers": "electrons"}, "method": {"name": "Boltzmann equation at a constant relaxation time, on r²SCAN's bands with spin–orbit coupling", "program": "The DFT code and BoltzTraP2 26.3.1", "known_error": "In our only tests with gaps over 1 eV in r²SCAN, on three oxides and TiCoSb, whose gaps reach 2.2 eV, it fell short of all 14 measured coefficients, typically by a third."}, "notes": ["BoltzTraP2 interpolated the bands from 218 k-points that symmetry leaves distinct, and misses further points near the edges by about 1 meV.", "Each mass is that of one parabolic band with as many electrons and the same conductivity or Seebeck coefficient.", "The values without an axis are for grains of all orientations side by side. In so low a symmetry the axes are the conductivity's principal ones, which are found anew at each doping and temperature.", "While one sign of carrier conducts, the coefficient depends on how the relaxation time changes with energy, and not on its length. The second set of values has scattering in proportion to the density of states, which in doped crystals missed measurements by more, nearly always falling short, and sometimes had the wrong sign.", "Doping only moves the Fermi level in the static crystal's bands, which is crude at 10²¹ per cm³. Phonon drag and polarons are left out, and whether the crystal can be so doped or so heated isn't calculated.", "The remaining notes are on the crystal's structure and ground state.", "The gap in r²SCAN is typically 20 to 30% too narrow, by our tests."], "caution": "Some of these results are doubtful; see the notes after them.", "values": {"net_doping_per_cm3": [1e+18, 1e+19, 1e+20, 1e+21], "seebeck_coefficient_microvolt_per_K": {"300 K": [-665, -468, -276, -116], "600 K": [-756, -558, -361, -170], "900 K": [-792, -594, -395, -198]}, "seebeck_coefficient_with_scattering_by_density_of_states_microvolt_per_K": {"300 K": [-586, -389, -201, -75], "600 K": [-698, -500, -305, -133], "900 K": [-752, -554, -356, -168]}, "seebeck_coefficient_by_axis_microvolt_per_K": {"best conducting": {"300 K": [-653, -455, -263, -103], "600 K": [-739, -541, -379, -187], "900 K": [-810, -611, -413, -215]}, "second": {"300 K": [-678, -480, -290, -130], "600 K": [-774, -576, -344, -154], "900 K": [-774, -575, -377, -180]}, "third": {"300 K": [-670, -473, -280, -113], "600 K": [-754, -556, -359, -166], "900 K": [-787, -589, -390, -192]}}, "conductivity_over_relaxation_time_1e18_per_ohm_m_s": {"300 K": [0.0096, 0.096, 0.96, 9.0], "600 K": [0.0086, 0.086, 0.85, 8.1], "900 K": [0.0075, 0.075, 0.74, 7.0]}, "conductivity_over_relaxation_time_by_axis_1e18_per_ohm_m_s": {"best conducting": {"300 K": [0.013, 0.13, 1.3, 11], "600 K": [0.01, 0.1, 1.0, 10], "900 K": [0.0099, 0.099, 0.98, 9.7]}, "second": {"300 K": [0.01, 0.1, 1.0, 11], "600 K": [0.01, 0.1, 1.0, 9.2], "900 K": [0.0084, 0.083, 0.83, 7.5]}, "third": {"300 K": [0.0054, 0.054, 0.54, 5.2], "600 K": [0.0049, 0.049, 0.49, 4.6], "900 K": [0.0042, 0.042, 0.42, 3.9]}}, "fermi_level_above_the_conduction_band_bottom_eV": {"300 K": [-0.13, -0.07, -0.01, 0.09], "600 K": [-0.33, -0.21, -0.08, 0.06], "900 K": [-0.54, -0.36, -0.18, 0.02]}, "conductivity_mass_in_electron_masses": {"300 K": [2.9, 2.9, 2.9, 3.1], "600 K": [3.3, 3.3, 3.3, 3.5], "900 K": [3.8, 3.8, 3.8, 4.0]}, "seebeck_mass_in_electron_masses": {"300 K": [3.8, 3.8, 3.9, 4.3], "600 K": [3.8, 3.8, 3.8, 3.7], "900 K": [3.4, 3.4, 3.3, 3.2]}, "highest_power_factor_over_relaxation_time_1e10_W_per_m_K2_s": {"300 K": 12, "600 K": 23, "900 K": 28}, "doping_at_that_power_factor_per_cm3": {"300 K": 8e+20, "600 K": 1e+21, "900 K": 1e+21}, "seebeck_coefficient_at_that_power_factor_microvolt_per_K": {"300 K": -132, "600 K": -170, "900 K": -198}, "gap_of_these_bands_eV": 4.62}, "structure": {"cell": {"a": 4.693, "b": 7.404, "c": 6.8, "beta": 98.19}, "sites": [["La", "2e", 0.0505, 0.25, 0.146], ["Se", "2e", 0.8122, 0.25, 0.6496], ["O", "2e", 0.068, 0.25, 0.5017], ["O", "4f", 0.0816, 0.5791, 0.1847], ["F", "2e", 0.5515, 0.25, 0.1597]], "relaxed_in": "r²SCAN", "starting_structure": "a guess, made by putting other elements into another crystal's structure, and relaxing or resizing it with learned potentials"}, "ground_state": {"method": "r²SCAN", "program": "dft", "energy_above_hull_meV_per_atom": 57, "magnetic_order": "none"}, "notes_on_the_results": {"notes": ["The bands have a gap of 4.62 eV, against a gap of 4.63 eV without spin–orbit coupling. r²SCAN puts empty f bands too low and filled ones too high, so these results would be unreliable if the narrow f bands of La lay near a band edge, which this calculation doesn't tell.", "Within 0.3 eV of their bottom, the conduction bands have minima at the zone-boundary point k = (0.5, 0, −0.5) (one valley) and at the zone-boundary point k = (0.5, 0.5, 0) (one valley, 0.11 eV higher). Here k is in the reciprocal axes of the conventional cell. Valleys with a barrier of under 15 meV between them count as one.", "The highest power factor is sought among the dopings of 10¹⁷ to 10²¹ per cm³ that give the coefficient the carriers' own sign, and leave the Fermi level within 0.5 eV of the gap. At 600 and 900 K it is still rising at one of those limits.", "The remaining notes are on the crystal's structure and ground state.", "Another structure of this formula, one from the Materials Project in space group P2_1/c, lies 53 meV per atom below the crystal."]}, "run_times": {"this_property": ["r²SCAN+SOC single point with band energies, 2 runs (12 atoms, 45 k-points): 20 s (bands at 58 k-points) and 39 s (bands at 196 k-points) on 16 vCPUs (Intel Xeon).", "BoltzTraP2, band interpolation and Boltzmann transport (12 atoms, 17 bands, 218 irreducible k-points): 8 s on 4 vCPUs (AMD EPYC).", "BoltzTraP2, band interpolation and search for valleys (12 atoms, 17 bands, 218 irreducible k-points): 3 s on 4 vCPUs (AMD EPYC).", "Together these used 16 vCPU-minutes."]}}